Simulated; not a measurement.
{"formula": "Y6RuI10", "space_group": "P-1", "property": "spin–orbit splittings at the band edges", "method": {"name": "r²SCAN with spin–orbit coupling", "program": "dft", "known_error": "In our tests on 11 semiconductors with no atom heavier than tellurium, r²SCAN's split-off energies were typically 5% under the measured ones (in Carrier and Wei, arXiv:cond-mat/0403409), while its gaps are usually too narrow, and its spin splittings have had only one test against measurement (Sakano et al., arXiv:1205.3005)."}, "notes": ["The bands, and so the gap, were made self-consistent with spin–orbit coupling, with no atom moved.", "The crystal has an inversion, which with time reversal keeps every level twofold, so no band's spins are split.", "Coordinates of k are in the reciprocal axes of the conventional cell."], "caution": "The crystal's structure or ground state is in some doubt; see the notes after the results.", "values": {"r²SCAN_gap_without_the_coupling_eV": 0.3, "r²SCAN_gap_with_the_coupling_eV": 0.3, "valence_top_at": "zone-boundary point k = (0.5, −0.5, 0)", "conduction_bottom_at": "near k = (0.13, 0.25, 0)", "valence_spin_splitting_meV": 0, "valence_spin_splitting_coefficient_α_eV_Å": 0, "conduction_spin_splitting_meV": 0, "conduction_spin_splitting_coefficient_α_eV_Å": 0}, "structure": {"cell": {"a": 7.628, "b": 9.461, "c": 9.669, "alpha": 107.82, "beta": 97.28, "gamma": 104.98}, "sites": [["Y", "2i", 0.0284, 0.7283, 0.9204], ["Y", "2i", 0.1155, 0.0411, 0.7505], ["Y", "2i", 0.3635, 0.1328, 0.1723], ["Ru", "1a", 0, 0, 0], ["I", "2i", 0.0882, 0.3725, 0.8186], ["I", "2i", 0.2043, 0.7303, 0.6443], ["I", "2i", 0.2721, 0.0919, 0.4682], ["I", "2i", 0.3585, 0.4624, 0.2774], ["I", "2i", 0.4475, 0.8102, 0.0917]], "relaxed_in": "r²SCAN+rVV10", "starting_structure": "a calculated one from the Materials Project"}, "ground_state": {"method": "r²SCAN+rVV10", "program": "dft", "energy_above_hull_meV_per_atom": 0, "magnetic_order": "none"}, "notes_on_the_results": {"notes": ["Without the coupling, neither edge is a threefold level that lies clear of the other bands, so no split-off energy is given.", "The remaining notes are on the crystal's structure and ground state.", "In r²SCAN+rVV10, a gap as narrow as this crystal's is often half the real one, or less."]}, "run_times": {"this_property": ["r²SCAN single point (17 atoms, 18 k-points): 17 s on 4 vCPUs (AMD EPYC).", "r²SCAN single point (17 atoms, 80 k-points): 20 s on 16 vCPUs (AMD EPYC).", "r²SCAN single point with band energies, 3 runs (17 atoms, 36 k-points): from 21 s (bands at 30 k-points) to 32 s (bands at 151 k-points) on 16 vCPUs (AMD EPYC), summing to 77 s.", "r²SCAN+SOC single point with band energies (17 atoms, 36 k-points, with a search for the band edges over many further k-points): 55 s on 16 vCPUs (AMD EPYC).", "Together these used 42 vCPU-minutes."]}}